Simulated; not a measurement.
{"formula": "CaNiIn4", "space_group": "Pmma", "property": "relaxed structure and formation energy", "method": {"name": "r²SCAN", "program": "dft", "known_error": "On alloys and other crystals with few anions or none in our tests, it missed measured formation enthalpies by 0.05 eV per atom and volumes by 1.5% on average. Its competing phases and elements may have used any of our builds. Put on one zero, their energies agreed within 0.13 meV per atom in nine of ten, but about one magnetic run in fifty ended in another state."}, "notes": ["A learned potential took the relaxation's first steps, and DFT finished it. No distortion of lower symmetry was looked for, except any that an order of spins or orbitals brings, so the crystal may be unstable against one.", "The hull is built from a list of measured and predicted phases of these elements, in the same method. Most of those were relaxed by a learned potential and then loosely by DFT, which in a few left the potential's cell as it was.", "In our tests the cohesive energies of 22 transition metals missed by 0.4 eV per atom on average, and a compound carries its elements' errors in proportion.", "The states at the Fermi level are averaged over about 0.1 eV.", "A label such as In1 counts that element's sites, in the structure's order.", "The formation energy is relative to fcc Ca, ferromagnetic fcc Ni and tetragonal In."], "values": {"formation_energy_eV_per_atom": -0.336, "energy_above_hull_meV_per_atom": 59, "cohesive_energy_eV_per_atom": 3.06, "band_gap_eV": 0.0, "states_at_fermi_level_per_eV_per_atom": 0.37, "unenhanced_sommerfeld_coefficient_mJ_per_K2_per_mol_of_atoms": 0.87, "density_g_per_cm3": 6.87, "volume_Å3_per_atom": 22.47, "magnetic_order": "none", "dimensions_of_bonding": 3, "is_polar": false, "nearest_neighbours_Å": {"Ni–In": 2.54, "Ca–Ni": 3.08}, "neighbours": {"Ca": "1 Ni at 3.08 Å and 12 In at 3.27 to 3.65 Å", "Ni": "8 In (2 at 2.54, 4 at 2.78 and 2 at 2.87 Å) and 1 Ca at 3.08 Å", "In1": "2 Ni at 2.54 Å (180° apart), 8 In (4 at 3.05 and 4 at 3.21 Å) and 2 Ca at 3.65 Å [cuboctahedron]", "In2": "2 Ni at 2.87 Å, 8 In (4 at 3.05, 2 at 3.22 and 2 at 3.26 Å) and 2 Ca at 3.27 Å [distorted cuboctahedron]", "In3": "2 Ni at 2.78 Å, 6 In at 3.05 to 3.26 Å and 4 Ca (2 at 3.40 and 2 at 3.50 Å)"}, "lowest_mixture_of_other_formulas": [{"formula": "CaIn2", "space_group": "P6_3/mmc", "share_of_atoms": 0.5, "formation_energy_eV_per_atom": -0.594, "structure_is_from": "the Materials Project"}, {"formula": "Ni3In7", "space_group": "Im-3m", "share_of_atoms": 0.333, "formation_energy_eV_per_atom": -0.183, "structure_is_from": "the Materials Project"}, {"formula": "Ni2In3", "space_group": "P-3m1", "share_of_atoms": 0.167, "formation_energy_eV_per_atom": -0.223, "structure_is_from": "the Materials Project"}], "energy_above_that_mixture_meV_per_atom": 59}, "measured": ["Measured on CaIn4Ni (Cmcm): volume 22.13 Å³/atom (diffraction)."], "structure": {"cell": {"a": 8.449, "b": 4.27, "c": 7.473}, "sites": [["Ca", "2e", 0.25, 0, 0.3984], ["Ni", "2e", 0.25, 0, 0.8104], ["In", "2a", 0, 0, 0], ["In", "2f", 0.25, 0.5, 0.0678], ["In", "4j", 0.0698, 0.5, 0.6889]], "relaxed_in": "r²SCAN", "before_relaxation": {"source": "a calculated one from the Alexandria database", "space_group": "Pmma", "cell": {"a": 8.585, "b": 4.301, "c": 7.595}, "sites": [["Ca", "2e", 0.25, 0, 0.4016], ["Ni", "2e", 0.25, 0, 0.8107], ["In", "2a", 0, 0, 0], ["In", "2f", 0.25, 0.5, 0.07], ["In", "4j", 0.0687, 0.5, 0.6896]]}}, "notes_on_the_results": {"notes": ["Another structure of this formula, a measured one (COD 1528112) in space group Cmcm, lies 45 meV per atom below the crystal. That structure has a formation energy of −0.381 eV per atom and 22.4 Å³ per atom, and is listed with 12 atoms in its primitive cell. On its own mesh of k-points, that structure's gap is zero in r²SCAN.", "No lower state came from starting with parallel or opposed spins."]}, "run_times": {"relaxation_and_ground_state": ["The learned potential PET-OMat, first guess at the structure, which DFT may not use (12 atoms): 8 s on 4 vCPUs (AMD EPYC).", "r²SCAN single point, 7 runs (12 atoms): from 23 s (128 k-points, light settings) to 50 s (128 k-points, spin-polarised, light settings) on 4 vCPUs (Intel Xeon), summing to 4.2 min.", "r²SCAN single point, 4 runs (24 atoms, 64 k-points, spin-polarised, light settings): 11 to 38 s each on 16 vCPUs, summing to 92 s.", "r²SCAN relaxation, 2 runs (12 atoms): 11 s (320 k-points, 4 steps) and 18 s (144 k-points, 5 steps) on 16 vCPUs (Intel Xeon).", "r²SCAN single point with band energies (12 atoms, 168 k-points, bands at 170 k-points): 21 s on 16 vCPUs (Intel Xeon).", "Together these used 55 vCPU-minutes."]}}